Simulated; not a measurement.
{"formula": "Ba2GaTeSe5", "space_group": "Cmc2_1", "property": "relaxed structure and formation energy", "method": {"name": "r²SCAN+rVV10", "program": "dft"}, "notes": ["The values with spin–orbit coupling rest on a further run, with no atom moved. All the others leave it out.", "The hull is built from a list of measured and predicted phases of these elements, in the same method. Most of those were relaxed by a learned potential and then loosely by DFT, which in a few left the potential's cell as it was.", "The states at the Fermi level are averaged over about 0.1 eV.", "A label such as Ba1 counts that element's sites, in the structure's order.", "Our list of phases has no other structure of this formula, so none was compared."], "values": {"formation_energy_eV_per_atom": -1.258, "energy_above_hull_meV_per_atom": 73, "cohesive_energy_eV_per_atom": 3.87, "band_gap_eV": 0.0, "states_at_fermi_level_per_eV_per_atom": 0.06, "unenhanced_sommerfeld_coefficient_mJ_per_K2_per_mol_of_atoms": 0.15, "density_g_per_cm3": 5.42, "volume_Å3_per_atom": 29.51, "magnetic_order": "none", "formation_energy_with_spin_orbit_eV_per_atom": -1.256, "band_gap_with_spin_orbit_eV": 0.0, "states_at_fermi_level_with_spin_orbit_per_eV_per_atom": 0.07, "dimensions_of_bonding": 3, "is_polar": true, "nearest_neighbours_Å": {"Ga–Se": 2.38, "Te–Se": 2.61, "Ba–Se": 3.22}, "neighbours": {"Ba1": "8 Se at 3.31 to 3.51 Å", "Ba2": "8 Se (7 at 3.22 to 3.49 and 1 at 3.94 Å) [1 more Se at 4.45 Å]", "Ga": "4 Se (1 at 2.38, 1 at 2.40 and 2 at 2.60 Å) [GaSe₄ tetrahedron, angles 104 to 119°]", "Te": "3 Se (1 at 2.61 and 2 at 2.66 Å) [distorted TeSe₃ trigonal pyramid]", "Se1": "2 Ga at 2.60 Å (119° apart) and 2 Ba at 3.51 and 3.94 Å", "Se2": "2 Te at 2.66 Å (114° apart) and 3 Ba (1 at 3.37 and 2 at 3.49 Å)", "Se3": "1 Ga at 2.40 Å and 3 Ba (1 at 3.34 and 2 at 3.36 Å)", "Se4": "1 Te at 2.61 Å and 4 Ba (2 at 3.30 and 2 at 3.33 Å)", "Se5": "1 Ga at 2.38 Å and 4 Ba (2 at 3.22 and 2 at 3.31 Å)"}, "shortest_distances_of_other_pairs_Å": {"Ba–Ga": 3.81, "Ba–Te": 3.99}, "lowest_mixture_of_other_formulas": [{"formula": "BaTeSe3", "space_group": "Pnma", "share_of_atoms": 0.37, "formation_energy_eV_per_atom": -1.033, "structure_is_by_analogy": true}, {"formula": "Ba2Ga2Se5", "space_group": "Pbca", "share_of_atoms": 0.333, "formation_energy_eV_per_atom": -1.531, "structure_is_by_analogy": true}, {"formula": "Ba2GaSe4", "space_group": "P2_1/c", "share_of_atoms": 0.259, "formation_energy_eV_per_atom": -1.69, "structure_is_from": "the Materials Project"}, {"formula": "Te", "share_of_atoms": 0.037}], "energy_above_that_mixture_meV_per_atom": 73}, "structure": {"cell": {"a": 4.472, "b": 18.193, "c": 13.06}, "sites": [["Ba", "4a", 0, 0.1088, 0], ["Ba", "4a", 0, 0.1338, 0.3645], ["Ga", "4a", 0, 0.4399, 0.2736], ["Te", "4a", 0, 0.2093, 0.6512], ["Se", "4a", 0, 0.0363, 0.6774], ["Se", "4a", 0, 0.2915, 0.041], ["Se", "4a", 0, 0.3165, 0.3382], ["Se", "4a", 0, 0.351, 0.6803], ["Se", "4a", 0, 0.4864, 0.9242]], "relaxed_in": "r²SCAN+rVV10", "before_relaxation": {"source": "a calculated one from the Alexandria database", "space_group": "Cmc2_1", "cell": {"a": 4.504, "b": 18.965, "c": 12.948}, "sites": [["Ba", "4a", 0, 0.1073, 0], ["Ba", "4a", 0, 0.1313, 0.3773], ["Ga", "4a", 0, 0.4332, 0.2563], ["Te", "4a", 0, 0.2148, 0.6574], ["Se", "4a", 0, 0.0514, 0.6552], ["Se", "4a", 0, 0.2826, 0.0391], ["Se", "4a", 0, 0.3149, 0.3345], ["Se", "4a", 0, 0.353, 0.6876], ["Se", "4a", 0, 0.4925, 0.9087]]}}, "notes_on_the_results": {"notes": ["DFT reaches this structure both by itself and after a learned potential has taken the relaxation's first steps. No distortion of lower symmetry was looked for, except any that an order of spins or orbitals brings, so the crystal may be unstable against one.", "Through its 8 Se, Ba1 shares faces with 3 Ba, edges with 3 Ba, 2 Ga and 2 Te, and corners with 4 Ba and 2 Ga. Through its 8 Se, Ba2 shares faces with 3 Ba, edges with 3 Ba, 2 Ga and 1 Te, and corners with 4 Ba, 1 Ga and 4 Te. Through its 4 Se, Ga shares edges with 4 Ba, and corners with 3 Ba and 2 Ga (Ga–Se–Ga 119°). Through its 3 Se, Te shares edges with 3 Ba, and corners with 4 Ba and 2 Te (Te–Se–Te 114°).", "The formation energy is relative to bcc Ba, α-Ga, trigonal Te and trigonal Se.", "No moments survive from a start with parallel spins. The first, coarse run had moments, which died in the relaxation."], "on_the_method": {"known_error": "On compounds with a large volume per atom in our tests, it missed measured formation enthalpies by 0.06 eV per atom and volumes by 1.7% on average. Its competing phases and elements may have used any of our builds. Put on one zero, their energies agreed within 0.13 meV per atom in nine of ten, but about one magnetic run in fifty ended in another state."}}, "run_times": {"relaxation_and_ground_state": ["The learned potential PET-MAD, first guess at the structure, which DFT may not use (18 atoms): 11 s on 4 vCPUs (AMD EPYC).", "r²SCAN+rVV10 single point, 2 runs (18 atoms, 20 k-points, spin-polarised): 42 to 43 s each on 4 vCPUs (AMD EPYC).", "r²SCAN+rVV10 single point, 3 runs (18 atoms): from 12 s (80 k-points, light settings) to 41 s (180 k-points) on 16 vCPUs (AMD EPYC), summing to 75 s.", "r²SCAN+rVV10 relaxation, 4 runs (18 atoms, spin-polarised): from 58 s (48 k-points, 9 steps) to 1.7 min (80 k-points, 10 steps) on 16 vCPUs (AMD EPYC), summing to 5.5 min.", "r²SCAN+rVV10 single point with band energies (18 atoms, 120 k-points, bands at 99 k-points): 57 s on 16 vCPUs (AMD EPYC).", "r²SCAN+rVV10 single point with density of states (18 atoms, 60 k-points, 480-point k-mesh for the density of states): 43 s on 16 vCPUs (AMD EPYC).", "r²SCAN+rVV10+SOC single point with density of states (18 atoms, 60 k-points, 480-point k-mesh for the density of states): 2.0 min on 16 vCPUs (AMD EPYC).", "Together these used 2.9 vCPU-hours."]}}